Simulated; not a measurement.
{"formula": "Na4CuPd3O8", "space_group": "C2/m", "property": "relaxed structure and formation energy", "method": {"name": "r²SCAN", "program": "dft", "known_error": "On oxides and halides in our tests, it missed measured formation enthalpies by 0.07 eV per atom and volumes by 1% on average. Its competing phases and elements may have used any of our builds. Put on one zero, their energies agreed within 0.13 meV per atom in nine of ten, but about one magnetic run in fifty ended in another state."}, "notes": ["A learned potential took the relaxation's first steps, and DFT finished it. No distortion of lower symmetry was looked for, except any that an order of spins or orbitals brings, so the crystal may be unstable against one.", "The hull is built from a list of measured and predicted phases of these elements, in the same method. Most of those were relaxed by a learned potential and then loosely by DFT, which in a few left the potential's cell as it was.", "In our tests the cohesive energies of 22 transition metals missed by 0.4 eV per atom on average, and a compound carries its elements' errors in proportion.", "A label such as Na1 counts that element's sites, in the structure's order.", "The formation energy is relative to bcc Na, fcc Cu, fcc Pd (ferromagnetic in r²SCAN, unlike the real metal; the moments lower that metal by about 10 meV per Pd atom) and O₂ molecules.", "Our list of phases has no other structure of this formula, so none was compared.", "r²SCAN binds monovalent Cu in oxides too weakly against divalent Cu and the metal, by about 0.1 eV for each Cu atom in our test against measurement. So it makes Cu₂O unstable against CuO and Cu, though the real one is stable.", "r²SCAN can choose the wrong magnetic order, or give one to a crystal that really has none."], "caution": "Some of these results are doubtful; see the notes after them.", "values": {"formation_energy_eV_per_atom": -1.094, "energy_above_hull_meV_per_atom": 32, "cohesive_energy_eV_per_atom": 3.8, "band_gap_eV": 1.1, "density_g_per_cm3": 5.43, "volume_Å3_per_atom": 11.52, "magnetic_order": "antiferromagnetic", "kind_of_order_is_decided_in_this_method": true, "net_moment_μB_per_formula_unit": 0.0, "dimensions_of_bonding": 3, "is_polar": false, "nearest_neighbours_Å": {"Cu–O": 1.97, "Pd–O": 2.01, "Na–O": 2.24}, "neighbours": {"Na1": "6 O (2 at 2.24 and 4 at 2.39 Å)", "Na2": "6 O (2 at 2.29 and 4 at 2.44 Å) [NaO₆ octahedron, angles 76 to 104°]", "Na3": "6 O (2 at 2.27, 2 at 2.29 and 2 at 3.11 Å), 2 Na at 2.99 Å and 2 Pd at 3.02 Å [2 more O at 3.26 Å]", "Cu": "6 O (4 at 1.97 and 2 at 2.84 Å) [CuO₄ square, angles 84 to 96°]", "Pd1": "6 O (4 at 2.02 and 2 at 2.89 Å) [PdO₄ square, angles 82 to 98°]", "Pd2": "6 O (4 at 2.01 and 2 at 2.05 Å) [PdO₆ octahedron, angles 84 to 96°]", "O1": "3 Pd (2 at 2.01 and 1 at 2.89 Å) and 3 Na (1 at 2.24 and 2 at 2.29 Å)", "O2": "2 Pd at 2.01 Å (96° apart), 3 Na (2 at 2.27 and 1 at 2.29 Å) and 1 Cu at 2.84 Å", "O3": "1 Cu at 1.97 Å, 2 Pd at 2.02 and 2.05 Å and 3 Na (1 at 2.39, 1 at 2.44 and 1 at 3.11 Å)"}, "shortest_distances_of_other_pairs_Å": {"Cu–Pd": 2.99, "Pd–Pd": 2.99, "Na–Cu": 3.02}, "lowest_mixture_of_other_formulas": [{"formula": "Na2PdO3", "space_group": "Fddd", "share_of_atoms": 0.562, "formation_energy_eV_per_atom": -1.252, "structure_is_by_analogy": true}, {"formula": "NaCuPd2O4", "space_group": "P4_2/mmc", "share_of_atoms": 0.375, "formation_energy_eV_per_atom": -0.932, "structure_is_from": "our own calculations"}, {"formula": "NaCuO2", "space_group": "C2/m", "share_of_atoms": 0.062, "formation_energy_eV_per_atom": -1.158, "structure_is_from": "the Materials Project"}], "energy_above_that_mixture_meV_per_atom": 32}, "structure": {"cell": {"a": 11.608, "b": 5.972, "c": 6.036, "beta": 118.28}, "sites": [["Na", "2a", 0, 0, 0], ["Na", "2b", 0, 0.5, 0], ["Na", "4f", 0.25, 0.25, 0.5], ["Cu", "2c", 0, 0, 0.5], ["Pd", "2d", 0, 0.5, 0.5], ["Pd", "4e", 0.25, 0.25, 0], ["O", "4i", 0.2187, 0, 0.1887], ["O", "4i", 0.2763, 0, 0.8047], ["O", "8j", 0.0541, 0.2442, 0.7484]], "relaxed_in": "r²SCAN", "before_relaxation": {"source": "a calculated one from the Alexandria database", "space_group": "C2/m", "cell": {"a": 11.835, "b": 6.068, "c": 6.108, "beta": 117.67}, "sites": [["Na", "2a", 0, 0, 0], ["Na", "2b", 0, 0.5, 0], ["Na", "4f", 0.25, 0.25, 0.5], ["Cu", "2c", 0, 0, 0.5], ["Pd", "2d", 0, 0.5, 0.5], ["Pd", "4e", 0.25, 0.25, 0], ["O", "4i", 0.2166, 0, 0.1873], ["O", "4i", 0.2798, 0, 0.8081], ["O", "8j", 0.0561, 0.2438, 0.7454]]}}, "notes_on_the_results": {"notes": ["Through their 6 O, Na1 and Na3 each share edges with 6 Na, 2 Cu and 4 Pd, and corners with 6 Pd. Through its 6 O, Na2 shares edges with 6 Na and 6 Pd, and corners with 6 Cu. Through its 6 O, Cu shares edges with 6 Na and 6 Pd, and corners with 6 Na. Through its 6 O, each Pd shares edges with 6 Na, 2 Cu and 4 Pd, and corners with 6 Na.", "Whether the band gap is direct is left open, since the calculated cell, of 32 atoms, is nearly 4 copies of a smaller one, whose bands it folds together.", "Without a U, the gap in r²SCAN of a compound with moments on an open d shell can be several times too narrow."]}, "run_times": {"relaxation_and_ground_state": ["The learned potential PET-MAD, first guess at the structure, which DFT may not use (16 atoms): 15 s on 4 vCPUs (Intel Xeon).", "r²SCAN single point, 2 runs (16 atoms): 22 s (120 k-points, light settings) and 33 s (60 k-points, spin-polarised) on 4 vCPUs (Intel Xeon).", "r²SCAN single point, 12 runs (spin-polarised): from 11 s (16 atoms, 120 k-points, light settings) to 59 s (32 atoms, 120 k-points) on 16 vCPUs (Intel Xeon), summing to 5.2 min.", "r²SCAN relaxation (16 atoms, 120 k-points, spin-polarised, 6 steps): 19 s on 16 vCPUs (Intel Xeon).", "r²SCAN single point with band energies, 2 runs (32 atoms, 120 k-points, spin-polarised): 97 s (bands at 104 k-points) and 2.0 min (bands at 29 k-points) on 16 vCPUs (Intel Xeon).", "Together these used 2.5 vCPU-hours."]}}